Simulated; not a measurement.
{"formula": "SrMg3SnN4", "space_group": "Cm", "property": "Raman spectrum", "method": {"name": "harmonic modes at Γ, from force constants, Born charges and Raman tensors by perturbation theory in r²SCAN, with Placzek's formula for a powder's areas at 532 nm and 300 K, off resonance", "program": "The DFT code, with our own scripts for the modes, their symmetries and their areas", "known_error": "In our tests on 40 insulators, half of 110 measured Raman lines were met within 1.4%, and nine in ten within 7%; the line of largest area was the one that is measured strongest in 8 of 10 crystals (whose spectra we took from memory), and no efficiency was set against a measured one."}, "notes": ["Strongest means of largest area. Widths aren't calculated, and a narrow line may stand taller.", "Only a few kinds of bond are examined in naming a mode's motion, so it may also stretch others.", "Stability away from Γ wasn't calculated.", "The values leave out spin–orbit coupling.", "The remaining notes are on the crystal's structure and ground state.", "The gap in r²SCAN is typically 20 to 30% too narrow, by our tests."], "caution": "Some of these results are doubtful; see the notes after them.", "values": {"lines_allowed_by_symmetry": 24, "strongest_line_cm-1": 714, "strongest_line_percent_of_area": 15, "strongest_line_efficiency_1e-9_per_cm_per_sr": 400, "total_efficiency_1e-9_per_cm_per_sr": 2700, "lines": [{"frequency_cm-1": 64, "symmetry": "A″", "area_percent_of_strongest": 9, "kinetic_energy_and_motion": "Sr 73%, Sn 16%"}, {"frequency_cm-1": 106, "symmetry": "A′", "area_percent_of_strongest": 10, "kinetic_energy_and_motion": "Sr 60%, Sn 23%"}, {"frequency_cm-1": 115, "symmetry": "A′", "area_percent_of_strongest": 6, "kinetic_energy_and_motion": "Sr 57%, N 15%, Sn 15%"}, {"frequency_cm-1": 150, "symmetry": "A′", "area_percent_of_strongest": 85, "kinetic_energy_and_motion": "N 39%, Mg 34%, Sr 15%"}, {"frequency_cm-1": 159, "symmetry": "A″", "area_percent_of_strongest": 13, "kinetic_energy_and_motion": "Mg 39%, Sn 36%, N 25%"}, {"frequency_cm-1": 232, "symmetry": "A′", "area_percent_of_strongest": 10, "kinetic_energy_and_motion": "Mg 55%, N 26%"}, {"frequency_cm-1": 237, "symmetry": "A″", "area_percent_of_strongest": 6, "kinetic_energy_and_motion": "Mg 59%, N 35%"}, {"frequency_cm-1": 243, "symmetry": "A′", "area_percent_of_strongest": 45, "kinetic_energy_and_motion": "Mg 48%, N 35%"}, {"frequency_cm-1": 266, "symmetry": "A′", "area_percent_of_strongest": 47, "kinetic_energy_and_motion": "Mg 47%, N 29%, Sn 24%"}, {"frequency_cm-1": 274, "symmetry": "A″", "area_percent_of_strongest": 16, "kinetic_energy_and_motion": "Mg 63%, N 37%"}, {"frequency_cm-1": 319, "symmetry": "A′", "area_percent_of_strongest": 10, "kinetic_energy_and_motion": "Mg 64%, N 33%"}, {"frequency_cm-1": 351, "symmetry": "A′", "area_percent_of_strongest": 49, "kinetic_energy_and_motion": "Mg 78%"}, {"frequency_cm-1": 419, "symmetry": "A′", "area_percent_of_strongest": 96, "kinetic_energy_and_motion": "Mg 56%, N 43%"}, {"frequency_cm-1": 425, "symmetry": "A′", "area_percent_of_strongest": 80, "kinetic_energy_and_motion": "N 60%, Mg 33%"}, {"frequency_cm-1": 455, "symmetry": "A′", "area_percent_of_strongest": 7, "kinetic_energy_and_motion": "N 49%, Mg 48%; stretches Mg–N"}, {"frequency_cm-1": 458, "symmetry": "A″", "area_percent_of_strongest": 11, "kinetic_energy_and_motion": "N 63%, Mg 37%; stretches Mg–N"}, {"frequency_cm-1": 464, "symmetry": "A′", "area_percent_of_strongest": 17, "kinetic_energy_and_motion": "N 60%, Mg 38%"}, {"frequency_cm-1": 483, "symmetry": "A″", "area_percent_of_strongest": 6, "kinetic_energy_and_motion": "N 59%, Mg 41%; stretches Mg–N"}, {"frequency_cm-1": 502, "symmetry": "A″", "area_percent_of_strongest": 12, "kinetic_energy_and_motion": "N 70%, Mg 30%; stretches Mg–N"}, {"frequency_cm-1": 517, "symmetry": "A″", "area_percent_of_strongest": 12, "kinetic_energy_and_motion": "N 89%; stretches Sn–N"}, {"frequency_cm-1": 551, "symmetry": "A′", "area_percent_of_strongest": 10, "kinetic_energy_and_motion": "N 81%; stretches Mg–N"}, {"frequency_cm-1": 608, "symmetry": "A′", "area_percent_of_strongest": 6, "kinetic_energy_and_motion": "N 84%, Mg 16%; stretches Mg–N"}, {"frequency_cm-1": 663, "symmetry": "A′", "area_percent_of_strongest": 5, "kinetic_energy_and_motion": "N 92%; stretches Mg–N and Sn–N"}, {"frequency_cm-1": 714, "symmetry": "A′", "area_percent_of_strongest": 100, "kinetic_energy_and_motion": "N 95%; stretches Sn–N and Mg–N"}], "optical_modes_by_where_symmetry_allows_them": {"Raman and infrared": "16A′ + 8A″"}, "mean_electronic_permittivity": 5.68}, "structure": {"cell": {"a": 12.083, "b": 3.453, "c": 8.53, "beta": 134.4}, "sites": [["Sr", "2a", 0, 0, 0], ["Mg", "2a", 0.176, 0, 0.8396], ["Mg", "2a", 0.3687, 0, 0.5541], ["Mg", "2a", 0.8035, 0, 0.1846], ["Sn", "2a", 0.6291, 0, 0.458], ["N", "2a", 0.2334, 0, 0.6591], ["N", "2a", 0.3999, 0, 0.1829], ["N", "2a", 0.5886, 0, 0.8559], ["N", "2a", 0.7475, 0, 0.3628]], "relaxed_in": "r²SCAN", "starting_structure": "a calculated one, made by putting other elements into a structure from the Materials Project or the Crystallography Open Database and relaxing it with the learned potential PET-OMat"}, "ground_state": {"method": "r²SCAN", "program": "dft", "energy_above_hull_meV_per_atom": 34, "magnetic_order": "none"}, "notes_on_the_results": {"notes": ["The line at 419 cm⁻¹ is 96% as strong as the strongest, so a small error could make them change places.", "In the vibration at 714 cm⁻¹, with the largest move of an atom taken as 0.1 Å, the first-order changes of length include +0.01 to +0.11 Å for Sn–N (2.02 to 2.12 Å long, and changing most at 2.02), −0.09 to +0.05 Å for Mg–N (2.03 to 2.35 Å long, and changing most at 2.19) and −0.01 to +0.02 Å for Sr–N (2.73 to 3.09 Å long, and changing most at 3.09).", "For the three strongest lines, the sites with at least 15% of the kinetic energy are: N2 (56%) and N4 (28%) in the A′ line at 714 cm⁻¹; Mg3 (43%), N2 (19%) and N1 (15%) in the A′ line at 419 cm⁻¹; Mg2 (18%), Sr (15%) and N3 (15%) in the A′ line at 150 cm⁻¹. An element's sites are numbered in the structure's order.", "With a least direct gap of only 1.42 eV in r²SCAN, the Raman strengths are rough, and in our test a gap of 1.2 eV gave ZnO the wrong strongest line. They grow fast as a gap narrows, so any error in the gap shows in them, and a laser of 2.33 eV that is near the real gap, or above it, gives other strengths, by resonance.", "Polar modes are given at their transverse frequencies, with only the Raman area that is scattered within about 15 cm⁻¹ of those. Their longitudinal and oblique waves scatter at other frequencies, up to 732 cm⁻¹, and are left out of the lines, the total and the shares.", "The remaining notes are on the crystal's structure and ground state.", "The crystal lies 34 meV per atom above another structure of this formula, one built by analogy with a form of SrMg₃SiN₄, in space group I4_1/a."]}, "run_times": {"this_property": ["r²SCAN DFPT Γ-point phonons, permittivity and Born charges with their ground state (9 atoms, 180 k-points, 810-point k-mesh for the density and further k-points of its own for the field's response): 2.1 min on 16 vCPUs (Intel Xeon).", "r²SCAN DFPT Raman tensors and χ⁽²⁾ with their ground state (9 atoms, 147 k-points, 720-point k-mesh for the density and further k-points of its own for the field's response): 7.0 min on 16 vCPUs (Intel Xeon).", "Together these used 2.4 vCPU-hours."]}}